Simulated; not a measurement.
{"formula": "Sr4LaO(BO3)3", "space_group": "Cm", "property": "Seebeck coefficient against doping and temperature", "of": {"carriers": "electrons"}, "method": {"name": "Boltzmann equation at a constant relaxation time, on HSE06's bands with spin–orbit coupling, as our own script fitted them to its levels and r²SCAN's", "program": "The DFT code and BoltzTraP2 26.3.1", "known_error": "In our only tests with gaps over 1 eV in r²SCAN, on three oxides and TiCoSb, whose gaps reach 2.2 eV, it fell short of all 14 measured coefficients, typically by a third. Our checks add no k-points between the lines that a note describes, so a value can occasionally be off by several times what they show, above all where many bands cross near an edge, as in a supercell."}, "notes": ["Each mass is that of one parabolic band with as many electrons and the same conductivity or Seebeck coefficient.", "The values without an axis are for grains of all orientations side by side. In so low a symmetry the axes are the conductivity's principal ones, which are found anew at each doping and temperature.", "While one sign of carrier conducts, the coefficient depends on how the relaxation time changes with energy, and not on its length. The second set of values has scattering in proportion to the density of states, which in doped crystals missed measurements by more, nearly always falling short, and sometimes had the wrong sign.", "The highest power factor is sought among the dopings of 10¹⁷ to 10²¹ per cm³ that give the coefficient the carriers' own sign, and leave the Fermi level within 0.5 eV of the gap.", "Doping only moves the Fermi level in the static crystal's bands, which is crude at 10²¹ per cm³. Phonon drag and polarons are left out, and whether the crystal can be so doped or so heated isn't calculated.", "The remaining notes are on the crystal's structure and ground state.", "The gap in r²SCAN is typically 20 to 30% too narrow, by our tests."], "structure": {"cell": {"a": 8.447, "b": 16.645, "c": 3.819, "beta": 101.97}, "sites": [["Sr", "4b", 0, 0.1126, 0], ["Sr", "4b", 0.117, 0.3171, 0.3282], ["La", "2a", 0.3605, 0, 0.6739], ["B", "2a", 0.7344, 0, 0.3733], ["B", "4b", 0.3092, 0.1928, 0.7549], ["O", "2a", 0.1956, 0, 0.0952], ["O", "2a", 0.5665, 0, 0.2866], ["O", "4b", 0.1587, 0.1699, 0.5666], ["O", "4b", 0.3182, 0.4281, 0.417], ["O", "4b", 0.3275, 0.264, 0.9432], ["O", "4b", 0.4427, 0.1442, 0.7507]], "relaxed_in": "r²SCAN", "starting_structure": "a calculated one from the Open Quantum Materials Database"}, "values": {"net_doping_per_cm3": [1e+18, 1e+19, 1e+20, 1e+21], "seebeck_coefficient_microvolt_per_K": {"300 K": [-417, -226, -77, -22], "600 K": [-510, -314, -138, -41], "900 K": [-567, -370, -185, -59]}, "seebeck_coefficient_with_scattering_by_density_of_states_microvolt_per_K": {"300 K": [-369, -180, -44, -12], "600 K": [-454, -259, -85, -25], "900 K": [-504, -307, -122, -43]}, "seebeck_coefficient_by_axis_microvolt_per_K": {"best conducting": {"300 K": [-421, -230, -83, -39], "600 K": [-521, -326, -153, -65], "900 K": [-589, -393, -211, -85]}, "second": {"300 K": [-416, -224, -76, 15], "600 K": [-506, -310, -132, 14], "900 K": [-555, -358, -168, 6]}, "third": {"300 K": [-412, -220, -69, 33], "600 K": [-495, -299, -116, 41], "900 K": [-537, -340, -147, 35]}}, "conductivity_over_relaxation_time_1e18_per_ohm_m_s": {"300 K": [0.05, 0.49, 4.5, 23], "600 K": [0.046, 0.45, 4.2, 22], "900 K": [0.041, 0.4, 3.7, 22]}, "conductivity_over_relaxation_time_by_axis_1e18_per_ohm_m_s": {"best conducting": {"300 K": [0.062, 0.62, 6.1, 48], "600 K": [0.061, 0.6, 5.9, 48], "900 K": [0.058, 0.58, 5.6, 48]}, "second": {"300 K": [0.047, 0.47, 4.2, 15], "600 K": [0.043, 0.42, 3.9, 13], "900 K": [0.037, 0.36, 3.3, 12]}, "third": {"300 K": [0.04, 0.39, 3.3, 5.4], "600 K": [0.034, 0.33, 2.9, 5.4], "900 K": [0.027, 0.27, 2.3, 5.2]}}, "fermi_level_above_the_conduction_band_bottom_eV": {"300 K": [-0.06, 0.01, 0.13, 0.43], "600 K": [-0.18, -0.05, 0.11, 0.42], "900 K": [-0.32, -0.14, 0.07, 0.41]}, "conductivity_mass_in_electron_masses": {"300 K": [0.57, 0.57, 0.62, 1.2], "600 K": [0.61, 0.62, 0.67, 1.3], "900 K": [0.69, 0.7, 0.75, 1.3]}, "seebeck_mass_in_electron_masses": {"300 K": [0.55, 0.55, 0.58, 0.72], "600 K": [0.57, 0.57, 0.59, 0.68], "900 K": [0.59, 0.59, 0.61, 0.66]}, "highest_power_factor_over_relaxation_time_1e10_W_per_m_K2_s": {"300 K": 3.1, "600 K": 8.0, "900 K": 13}, "doping_at_that_power_factor_per_cm3": {"300 K": 4e+19, "600 K": 9e+19, "900 K": 2e+20}, "seebeck_coefficient_at_that_power_factor_microvolt_per_K": {"300 K": -132, "600 K": -143, "900 K": -153}, "gap_of_these_bands_eV": 5.72}, "ground_state": {"method": "r²SCAN", "program": "dft", "energy_above_hull_meV_per_atom": 9, "magnetic_order": "none"}, "notes_on_the_results": {"notes": ["The bands are r²SCAN's, corrected by a fit to HSE06's own levels at 50 k-points. Near the edges the fit misses a point that is left out of it by about 6 meV, on average.", "The bands have a gap of 5.72 eV, against a gap of 4.62 eV in r²SCAN with spin–orbit coupling. HSE06 places f bands only roughly, so these results would be unreliable if the narrow f bands of La lay near a band edge, which this calculation doesn't tell.", "Within 0.3 eV of their bottom, the conduction bands have minima at Γ (one valley).", "The sums count the calculated bands' states within 1.2 eV of the band edges, with BoltzTraP2's limit on the Fermi function's argument (fd._FD_XMAX) set to 60. For the second set, our script finds the mean squared velocity at each energy in bins of 0.005 meV, on up to eight randomly shifted k-meshes.", "BoltzTraP2 interpolated the bands from 425 k-points that symmetry leaves distinct, and misses further points near the edges by about 1 meV. The crystal's lattice planes lie up to 8.3 Å apart, so each k-point near a band edge was put on a line of 16 across the zone, at right angles to those planes. As a check, the sums were repeated with lines of half as many, and with a Fourier series that is smoother from one line to the next, each time with other random shifts. That changes the given tables of Seebeck coefficients and conductivities by 1% or less, with a coefficient's size taken as at least 86 μV/K and at most 500."]}, "run_times": {"this_property": ["r²SCAN+SOC single point with band energies, 4 runs (18 atoms, 45 k-points): from 19 s (bands at 8 k-points) to 53 s (bands at 54 k-points) on 16 vCPUs (AMD EPYC), summing to 2.5 min.", "Gaussian-process model of a hybrid's correction to the bands, 4 runs: 1 to 3 s each on 4 vCPUs, summing to 9 s.", "HSE06+SOC single point with band energies, 3 runs (18 atoms, 15 k-points, light settings): from 2.3 min (bands at 12 k-points) to 2.9 min (bands at 18 k-points) on 16 vCPUs (AMD EPYC), summing to 7.6 min.", "r²SCAN+SOC single point with band energies, 3 runs (18 atoms, 45 k-points, bands at 100 k-points): 3.0 to 5.3 min each on 16 vCPUs (Intel Xeon), summing to 12 min.", "BoltzTraP2, band interpolation and Boltzmann transport, 3 runs (18 atoms, 26 bands): from 27 s (425 irreducible k-points) to 30 s (284 irreducible k-points) on 4 vCPUs (AMD EPYC), summing to 86 s.", "BoltzTraP2, band interpolation and search for valleys (18 atoms, 26 bands, 131 irreducible k-points): 3 s on 4 vCPUs (AMD EPYC).", "Together these used 6.0 vCPU-hours."]}}